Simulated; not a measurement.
{"formula": "CsKBeH4", "space_group": "Cmcm", "property": "effective masses", "method": {"name": "r²SCAN without spin–orbit coupling or phonons, as the bare bands' conductivity masses, averaged over each edge's carriers at 300 K", "program": "The DFT code and BoltzTraP2 26.3.1", "known_error": "In our tests against HSE06 with spin–orbit coupling, r²SCAN's mean masses were 8% off for the electrons of 12 semiconductors and 13% off for the holes of nine, which were mostly too light."}, "notes": ["A carrier's mass is the harmonic mean over directions.", "The distance to the next band is the least at one k-point, among the states within 0.1 eV of the edge.", "Coordinates of k are in the reciprocal axes of the conventional cell.", "The remaining notes are on the crystal's structure and ground state.", "The gap in r²SCAN is typically 20 to 30% too narrow, by our tests."], "structure": {"cell": {"a": 5.147, "b": 9.798, "c": 10.325}, "sites": [["Cs", "4a", 0, 0, 0], ["K", "4c", 0, 0.2885, 0.25], ["Be", "4c", 0, 0.6219, 0.25], ["H", "8f", 0, 0.2915, 0.6329], ["H", "8g", 0.2282, 0.5383, 0.25]], "relaxed_in": "r²SCAN", "starting_structure": "a calculated one from the Alexandria database"}, "values": {"electron_mass_mₑ": 0.78, "electron_masses_by_direction_mₑ": {"along c": 0.55, "along a": 0.67, "along b": 1.9}, "electron_density_of_states_mass_mₑ": 1.3, "effective_density_of_conduction_states_at_300_K_per_cm3": 3.6e+19, "conduction_bottom_at": "Γ", "distance_to_the_next_conduction_band_eV": 0.46, "hole_mass_mₑ": 1.5, "hole_masses_by_direction_mₑ": {"along a": 0.83, "along c": 1.8, "along b": 5.1}, "hole_density_of_states_mass_mₑ": 1.8, "effective_density_of_valence_states_at_300_K_per_cm3": 5.9e+19, "valence_top_at": "zone-boundary point k = (0, 1, 0)", "distance_to_the_next_valence_band_eV": 0.16}, "ground_state": {"method": "r²SCAN", "program": "dft", "energy_above_hull_meV_per_atom": 46, "magnetic_order": "none"}, "notes_on_the_results": {"notes": ["The conduction band comes within 0.02 eV of its bottom at the zone-boundary point k = (0, 1, 0) too."]}, "run_times": {"this_property": ["r²SCAN single point with band energies (14 atoms, 48 k-points, bands at 50 k-points): 34 s on 4 vCPUs (Intel Xeon).", "r²SCAN single point with band energies, 4 runs (14 atoms, 48 k-points): from 8 s (bands at 250 k-points) to 11 s (bands at 320 k-points) on 16 vCPUs (Intel Xeon), summing to 36 s.", "BoltzTraP2, band interpolation and Boltzmann transport (14 atoms, 6 bands, 484 irreducible k-points): 5 s on 4 vCPUs (AMD EPYC).", "Together these used 12 vCPU-minutes."]}}